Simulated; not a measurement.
{"formula": "RhS2O6F2", "space_group": "P-1", "property": "band gap and magnetic moments under pressure", "method": {"name": "r²SCAN+rVV10, from cells of slightly less and more volume with the shape and atoms relaxed, at 0 K", "program": "dft", "known_error": "In our tests of r²SCAN on nine mostly stiff crystals without moments, the gap's dE/d ln V was on average 1.0 eV from the measured one and its dE/dP 7 meV per GPa, though a soft crystal's error per GPa can be many times that, and those tests say nothing of a magnet's slopes."}, "notes": ["Its molecules, chains or layers are only weakly bound to one another, so the modulus, and any slope per GPa, is rough.", "The remaining notes are on the crystal's structure and ground state.", "Without a U, the gap in r²SCAN+rVV10 of a compound with moments on an open d shell can be several times too narrow.", "r²SCAN+rVV10 can choose the wrong magnetic order, or give one to a crystal that really has none."], "caution": "Some of these results are doubtful; see the notes after them.", "values": {"gap_slope_with_pressure_meV_per_GPa": -35.9, "gap_slope_with_log_volume_eV": 0.82, "least_direct_gap_slope_with_log_volume_eV": 0.64, "log_moment_slope_with_log_volume": 0.01, "hydrostatic_bulk_modulus_GPa": 22.9}, "structure": {"cell": {"a": 4.813, "b": 4.977, "c": 6.914, "alpha": 92.56, "beta": 90.91, "gamma": 118.11}, "sites": [["Rh", "1a", 0, 0, 0], ["S", "2i", 0.3414, 0.6764, 0.7635], ["O", "2i", 0.0557, 0.6893, 0.8179], ["O", "2i", 0.34, 0.3943, 0.7989], ["O", "2i", 0.3688, 0.0438, 0.1801], ["F", "2i", 0.3284, 0.6851, 0.5387]], "relaxed_in": "r²SCAN+rVV10", "starting_structure": "a calculated one from the Alexandria database"}, "ground_state": {"method": "r²SCAN+rVV10", "program": "dft", "energy_above_hull_meV_per_atom": 46, "band_gap_eV": 1.57, "magnetic_order": "antiferromagnetic", "kind_of_order_is_decided_in_this_method": false}, "notes_on_the_results": {"notes": ["With 2% less and more volume (steps of 0.02 in ln V), and the shape and atoms relaxed, in the same magnetic order, the pressure changes by +0.50 and −0.41 GPa, which is a bulk modulus of 22.9 GPa. Each 1% of volume changes a by 0.15%, b by 0.31% and c by 0.54%, and the angles too.", "The r²SCAN+rVV10 gap changes by −16 meV when squeezed and by +16 meV when stretched, so dE/d ln V is 0.82 eV and dE/dP is −35.9 meV per GPa.", "The least direct gap changes by −13 meV when squeezed and by +13 meV when stretched, so its dE/d ln V is 0.64 eV and its dE/dP is −28.1 meV per GPa.", "The integral of the spin density's size, which is 0.10 μB per atom, changes by −0.02% when squeezed and by +0.02% when stretched, so d ln m/d ln V is 0.01.", "A slope of under 1 eV in the volume is within the method's error, so even its sign is unsure.", "The remaining notes are on the crystal's structure and ground state.", "The crystal's relaxation began in space group P-3 with 11 atoms in the primitive cell, and didn't keep that symmetry.", "The magnetic order is undecided, since the lowest states are too close to rank with confidence.", "The ground state leaves out spin–orbit coupling, which is strong on Rh, and can change or remove the moments, and with them the order and any gap."]}, "run_times": {"this_property": ["r²SCAN+rVV10 relaxation in a fixed cell, 11 runs (22 atoms, 144 k-points, spin-polarised): from 25 s (1 step) to 78 s (7 steps) on 16 vCPUs (AMD EPYC), summing to 9.0 min.", "r²SCAN+rVV10 single point with band energies, 3 runs (22 atoms, 144 k-points, bands at 83 k-points, spin-polarised): 26 to 33 s each on 16 vCPUs (AMD EPYC), summing to 88 s.", "Together these used 2.8 vCPU-hours."]}}